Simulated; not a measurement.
{"formula": "V2O3", "space_group": "P1", "property": "effective masses", "method": {"name": "r²SCAN+U without spin–orbit coupling or phonons, as the bare bands' conductivity masses, averaged over each edge's carriers at 300 K", "program": "The DFT code and BoltzTraP2 26.3.1"}, "notes": ["A carrier's mass is the harmonic mean over directions.", "The distance to the next band is the least at one k-point, among the states within 0.1 eV of the edge.", "The moments are held in their order, which a real crystal may have lost at 300 K. Another order, even of nearly the same energy, can halve or double a heavy mass.", "Values are capped at 50 mₑ. A heavier mass is only rough, and the interpolation's noise can make it far too light.", "These masses can depend strongly on the U, and with the same U two codes differed by a quarter in one of our tests. Real carriers in such a crystal may hop as small polarons, which are left out.", "The remaining notes are on the crystal's structure and ground state.", "In our tests on oxides, the gap in r²SCAN with a U missed measured ones by 0.5 eV on average, and was about as often too wide as too narrow.", "r²SCAN+U can choose the wrong magnetic order, or give one to a crystal that really has none.", "With a U, an order of the d orbitals can distort a crystal far more than it really does."], "caution": "Some of these results are doubtful; see the notes after them.", "values": {"electron_mass_mₑ": 24, "electron_masses_by_direction_mₑ": {"at 12° from [10−1]": 14, "at 12° from b": 26, "at 22° from the normal to the bc plane": "over 50"}, "electron_density_of_states_mass_mₑ": 16, "effective_density_of_conduction_states_at_300_K_per_cm3": 1.6e+21, "distance_to_the_next_conduction_band_of_its_spin_eV": 0.18, "hole_mass_mₑ": 14, "hole_masses_by_direction_mₑ": {"at 20° from [111]": 9.8, "at 16° from [11−1]": 13, "at 6° from [1−10]": 30}, "hole_density_of_states_mass_mₑ": 13, "effective_density_of_valence_states_at_300_K_per_cm3": 1.1e+21, "distance_to_the_next_valence_band_of_its_spin_eV": 0.01}, "structure": {"cell": {"a": 2.984, "b": 5.089, "c": 7.014, "alpha": 94.64, "beta": 102.21, "gamma": 90.37}, "sites": [["V", "1a", 0, 0, 0], ["V", "1a", 0.153, 0.4278, 0.324], ["V", "1a", 0.4472, 0.4882, 0.914], ["V", "1a", 0.7965, 0.9592, 0.5875], ["O", "1a", 0.0299, 0.6508, 0.0884], ["O", "1a", 0.2155, 0.1115, 0.4521], ["O", "1a", 0.4048, 0.8348, 0.8028], ["O", "1a", 0.5562, 0.2244, 0.1262], ["O", "1a", 0.7125, 0.6168, 0.4533], ["O", "1a", 0.8945, 0.2654, 0.8008]], "relaxed_in": "r²SCAN+U (U = 1 eV on V)", "starting_structure": "a calculated one from the Open Quantum Materials Database"}, "ground_state": {"method": "r²SCAN+U", "program": "dft", "energy_above_hull_meV_per_atom": 60, "magnetic_order": "antiferromagnetic", "kind_of_order_is_decided_in_this_method": false}, "notes_on_the_results": {"notes": ["Electrons: 13.7 mₑ at 12° from [10−1], 26.2 at 12° from b and 82 at 22° from the normal to the bc plane, with a harmonic mean of 24.3. Their density-of-states mass, with all bands and valleys, is 15.8 mₑ. At the edge's own wavevector, the next band of its spin lies 0.32 eV higher. Among the states within 0.1 eV of the edge, that vertical distance falls to about 0.18 eV.", "The gap of these bands, 1.04 eV, is well under HSE06's, 2.51, but HSE06 can overstate the gaps of such compounds, so either may be the nearer.", "The magnetic cell is twice as large as the crystal's primitive cell. That folds the bands, so the next band can be the same one, brought from another wavevector.", "The remaining notes are on the crystal's structure and ground state.", "The crystal's structure is within 0.1 Å of space group Cm.", "The crystal's relaxation began in space group Cm with 10 atoms in the primitive cell, and didn't keep that symmetry.", "The crystal lies 60 meV per atom above another structure of this formula, a measured one (COD 1532125) in space group C2/c.", "The magnetic order is undecided, since the lowest states are too close to rank with confidence.", "In rougher runs, whose k-points may differ, another magnetic order lies level with the one that is given, and has a gap in r²SCAN+U that is about 0.4 eV narrower.", "Against the structure on which the magnetic orders were first compared, the lowest one's relaxation strains the crystal by up to 1.6% and shifts atoms by up to 0.06 Å."], "on_the_method": {"known_error": "We have no test on magnets or on bands as narrow as its electrons' and holes', whose masses depend strongly on the functional and the U, and whose real carriers often hop as small polarons."}}, "run_times": {"this_property": ["r²SCAN+U single point with band energies, 5 runs (20 atoms, 192 k-points, spin-polarised): from 26 s (bands at 1 k-point) to 1.9 min (bands at 320 k-points) on 16 vCPUs (AMD EPYC), summing to 6.5 min.", "BoltzTraP2, band interpolation and Boltzmann transport (20 atoms, 16 bands, 389 irreducible k-points): 7 s on 4 vCPUs (AMD EPYC).", "Together these used 1.7 vCPU-hours."]}}